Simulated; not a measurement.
{"formula": "La2Pd2O5", "space_group": "P4_2/m", "property": "point defect", "of": {"defect": "La vacancy"}, "method": {"name": "HSE06 supercell at one k-point, with the atoms held where r²SCAN left them after a search in PBEsol, and corrected for its size", "program": "VASP 6.6.1, with our DFT code for the band gap and the permittivities, and pydefect 0.10.1 for the correction", "known_error": "This sort of defect wasn't checked systematically, but donors' levels deeper than 0.1 eV were 0.3 eV from measured ones on average, and anion vacancies' 0.5 eV; it binds localised holes less deeply than our study in r²SCAN, by up to 2 eV in the widest gaps."}, "notes": ["Charges from +1 to −3 were calculated, in a supercell of 72 atoms whose images lie 11.0 Å apart. There, at one mean-value k-point, away from Γ, VASP relaxed 37 defect structures with PBEsol, and then, with r²SCAN, the best at each charge that the defect held. A relaxation stops, often at its first step in the second functional, once it is predicted to gain under 4 meV more in the first or 8 meV in the second, and that gain is counted. One that runs out of steps may have up to 50 meV left. The size correction (after Kumagai and Oba) uses a static permittivity of 17.4 to 18.0 by axis.", "At a charge of −1 or above, the vacancy's holes can bond the anions around it in many ways. So further starting structures brought those anions together, or moved one towards the empty site. The most promising new structures, if any, were also relaxed in r²SCAN, and count where it finds them clearly lower. A still lower one isn't ruled out.", "In such a compound of Pd, HSE06's gap may be too wide as well as too narrow, and the levels' depths err with it.", "The remaining notes are on the crystal's structure and ground state.", "In our tests on compounds of Rh, Ir, Pd, Pt or Au with oxygen or a halogen, the gap in r²SCAN was typically 30 to 50% narrower than HSE06's, which may itself be too wide."], "caution": "Some of these results are doubtful; see the notes after them.", "structure": {"cell": {"a": 6.711, "c": 5.625}, "sites": [["La", "4j", 0.1078, 0.2632, 0], ["Pd", "4j", 0.4052, 0.6898, 0], ["O", "2e", 0, 0, 0.25], ["O", "8k", 0.2018, 0.5944, 0.2423]], "relaxed_in": "r²SCAN", "starting_structure": "a measured one from the Crystallography Open Database"}, "values": {"host_band_gap_eV": 2.87, "stable_charges": null, "transition_levels": [{"charges": "0/-2", "above_valence_band_eV": null, "below_conduction_band_eV": null}, {"charges": "-2/-3", "above_valence_band_eV": 1.02, "below_conduction_band_eV": 1.86}]}, "ground_state": {"method": "r²SCAN", "program": "our DFT code", "energy_above_hull_meV_per_atom": 0, "magnetic_order": "none"}, "notes_on_the_results": {"notes": ["VASP then ran HSE06 on five of the defect's structures and on the perfect cell, with the atoms held. Those are the states that were stable in r²SCAN or might become so, and the hybrid hasn't tested any other charge. The valence-band top is the perfect cell's highest level, moved by r²SCAN's step from its k-point to the true top, and the gap of 2.9 eV is HSE06's by our DFT code.", "At a charge of −1 it was run only without spin, between two states that have spin. So a lower state there may have been missed, and the level that skips it isn't settled.", "A carrier that is widely spread in r²SCAN isn't shown to be localised in the hybrid. In so small a cell its exchange with itself and the size correction then make its level too deep, so that isn't settled. In our tests such acceptors came out 0.15 to 0.35 eV deeper than measured.", "As the Fermi level rises through the gap, the defect's charge seems to go from 0 to −2, then −3. (0/−2) isn't settled, and came out 0.42 eV above the valence-band top and 2.45 eV below the conduction-band bottom. It takes more than one electron at once (negative U), and there the charge −1 lies 0.22 eV higher. (−2/−3) lies 1.02 eV above the valence-band top and 1.86 eV below the conduction-band bottom. No positive state was found to be stable in the gap.", "Counting from the valence-band top, the study from r²SCAN's energies, in the same gap, has (0/−2) not settled; (−2/−3) at 1.06 eV. That study's energy at a charge of −2 isn't plain r²SCAN's, whose self-interaction tends to spread a carrier. The trapped hole's energy is taken from its orbital, as calculated in the same structure without that carrier.", "At a charge of −3, its 8 nearest O (at first 2.37 to 2.68 Å away) move about 0.15 Å outwards. At a charge of −2, with one unpaired electron and 79% of the atoms' spin on one Pd and two O, its 8 nearest O (at first 2.37 to 2.68 Å away) move about 0.15 Å outwards. At a charge of 0, with one unpaired electron and 77% of the atoms' spin on one Pd and two O, its 8 nearest O (at first 2.37 to 2.68 Å away) move by up to 0.1 Å outwards and 0.4 Å inwards, and two O have formed a bond of 1.51 Å.", "At a charge of −1, HSE06 leaves a force of 0.8 eV/Å, net of any in the perfect cell, on an atom of a localised state that misses being stable by 0.22 eV, so that state might gain up to some tenths of an eV by relaxing. With self-interaction taken out, the study in r²SCAN traps a hole 1.06 eV from the valence-band top, at a charge of −2. Methods can differ by half an eV or more on such a carrier, even on one structure.", "The study in r²SCAN has these doubts, which the hybrid hasn't tested. With the Fermi level at the valence-band top, Pd on La's site and a distant vacancy of Pd together cost 0.6 eV less, so there this vacancy may turn into such a pair."]}, "run_times": {"this_property": ["Our DFT code, r²SCAN single point (18 atoms, 36 k-points): 9 s on 4 vCPUs (AMD EPYC).", "Our DFT code, HSE06 single point with band energies (18 atoms, 54 k-points, bands at 2 k-points): 1.9 min on 16 vCPUs (AMD EPYC).", "Our DFT code, r²SCAN single point with band energies (18 atoms, 90 k-points, bands at 4 k-points): 11 s on 4 vCPUs (AMD EPYC).", "Our DFT code, r²SCAN DFPT Γ-point phonons, permittivity and Born charges with their ground state (18 atoms, 54 k-points, further k-points of its own for the field's response): 55 s on 16 vCPUs (AMD EPYC).", "pydefect, finite-size charge corrections, 49 runs: 2 to 5 s each on 4 vCPUs, summing to 1.9 min.", "Its runs, timed or not, include those on the perfect crystal, and the semilocal search for the defect's structures."]}}